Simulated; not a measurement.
{"formula": "Bi2In2Te5", "space_group": "P-3m1", "property": "surface energy and work function", "of": {"face": "(1 0 -1 0)", "termination": "BiTe2, with In2Te at 1.25 Å beneath it as cut"}, "method": {"name": "r²SCAN+rVV10 on a slab", "program": "dft", "known_error": "In our r²SCAN tests, work functions were 0.2 eV too low on average and up to 0.7 (37 faces of 16 crystals), and five elements' mean surface energies within 21% of measurement; compounds' are untested."}, "notes": ["The surface stress is rough: in our test on one face of a metal, it went from 0.8 to 1.9 N/m with the mesh and the thickness.", "Layers, chains or molecules can stay where the learned potential left them, with forces under the limit, so the outer atoms' moves are unsure.", "The cut breaks 7.7 Bi–Te (3.11 to 3.25 Å) and 5.1 In–Te (2.88 to 3.31 Å) bonds per nm², for the two new faces together.", "The slab is bare and stoichiometric. A learned potential (PET-OMat) chose its cut and starting positions, from which r²SCAN+rVV10 relaxed it, with its middle held. A reconstruction may have been missed, and no other thickness was tried.", "The values leave out spin–orbit coupling."], "caution": "Some of these results are doubtful; see the notes after them.", "structure": {"cell": {"a": 4.334, "c": 17.967}, "sites": [["Bi", "2d", "1/3", "2/3", 0.1151], ["In", "2c", 0, 0, 0.3381], ["Te", "1a", 0, 0, 0], ["Te", "2d", "1/3", "2/3", 0.4174], ["Te", "2d", "1/3", "2/3", 0.7823]], "relaxed_in": "r²SCAN+rVV10", "starting_structure": "a calculated one from the Alexandria database", "slab": {"atoms": 54, "thickness_A": 11.3, "surface_cell": {"a": 8.67, "b": 17.97, "gamma": 90.0}}}, "values": {"surface_energy_J_per_m2": 0.41, "work_function_eV": 4.51, "tensile_surface_stress_averaged_over_directions_N_per_m": 0.9, "outer_atoms_move_out_from_slab_middle_A": {"Bi": 0.43, "Te": {"least": 0.03, "greatest": 0.61}}}, "ground_state": {"method": "r²SCAN+rVV10", "program": "dft", "energy_above_hull_meV_per_atom": 74, "magnetic_order": "none"}, "notes_on_the_results": {"notes": ["Relaxing forms new Bi–Te bonds of 2.95 Å in place of severed ones, and doubles the face's cell.", "It moves Te atoms by up to 1.6 Å, so the values are of a face that has rearranged, and may no longer end as it was cut.", "Another cut of this face gives 0.46 J/m²."]}, "run_times": {"this_property": ["The learned potential PET-OMat, first guess at the structure, which DFT may not use (9 atoms): 9 s on 4 vCPUs (AMD EPYC).", "The learned potential PET-OMat, screening and relaxations of candidate slabs, 3 runs (at most 112 atoms): from 78 s (1 face) to 4.4 min (14 faces) on 16 vCPUs, summing to 7.5 min.", "r²SCAN+rVV10 relaxation in a fixed cell, 5 runs (cell with vacuum): from 20 s (9 atoms, 81 k-points, 6 steps) to 5.3 min (54 atoms, 15 k-points, 8 steps) on 16 vCPUs (Intel Xeon), summing to 14 min.", "r²SCAN+rVV10 single point (9 atoms, 169 k-points, cell with vacuum): 23 s on 4 vCPUs (Intel Xeon).", "r²SCAN+rVV10 single point, 9 runs: from 6 s (9 atoms, 676 k-points) to 2.7 min (18 atoms, 504 k-points) on 16 vCPUs, summing to 12 min.", "Together these used 9.0 vCPU-hours.", "These runs were for 5 cuts of its faces together."]}}